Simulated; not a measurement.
{"formula": "AlN", "space_group": "P4_2/mnm", "property": "point defect", "of": {"defect": "Si on Al's site"}, "method": {"name": "r²SCAN supercell at one k-point, searched from several starting structures in PBEsol, corrected for its size, and set against HSE06's band edges", "program": "VASP 6.6.1, with our DFT code for the band edges and the permittivity, and pydefect 0.10.1 for the correction"}, "notes": ["Charges from +1 to −1 were calculated, in a supercell of 64 atoms whose images lie 9.7 Å apart. There, at one mean-value k-point, away from Γ, VASP relaxed twelve defect structures with PBEsol, and then, with r²SCAN, the best at each charge that the defect held. A relaxation stops, often at its first step in the second functional, once it is predicted to gain under 4 meV more in the first or 8 meV in the second, and that gain is counted. One that runs out of steps may have up to 50 meV left. The size correction (after Kumagai and Oba) uses a static permittivity of 6.9 to 8.3 by axis.", "The remaining notes are on the crystal's structure and ground state.", "The gap in r²SCAN is typically 20 to 30% too narrow, by our tests."], "caution": "Some of these results are doubtful; see the notes after them.", "values": {"host_band_gap_eV": 5.2, "stable_charges": [1, 0], "transition_levels": [{"charges": "+1/0", "above_valence_band_eV": 5.12, "below_conduction_band_eV": 0.08, "kind": "shallow donor"}], "formation_energy_with_fermi_level_at_valence_band_top_eV": {"+1": -2.94, "0": 2.18, "-1": 7.42}, "formation_energy_with_fermi_level_in_mid_gap_eV": -0.34, "growth_for_these_energies": {"favours_the_defect": "most", "chemical_potentials_from_elements_at_0_K_eV": {"Si": 0.0, "Al": -0.95}, "in_equilibrium_with": ["elemental Si", "solid Si₃N₄ from the Materials Project"]}}, "measured": ["Measured on AlN (wurtzite, P63mc): defect level below the conduction band 63.5 meV, or 0.0635 eV (for Si, shallow donor, Al site, two-electron transition photoluminescence).", "Measured on AlN (P63mc): defect level below the conduction band 60 meV (for Si, donor).", "Measured on AlN (P63mc): defect level below the conduction band 250 meV, or 0.25 eV (for Si, donor).", "Measured on AlN (P63mc): defect level below the conduction band 0.32 eV (for Si, donor, activation energy, Hall effect).", "Measured on AlN (P63mc): defect level below the conduction band 200 meV (for Si, donor, activation energy, approximate)."], "structure": {"cell": {"a": 5.286, "c": 3.1}, "sites": [["Al", "4f", 0.1768, 0.1768, 0], ["N", "4g", 0.1848, 0.8152, 0]], "relaxed_in": "r²SCAN", "starting_structure": "a calculated one from the Open Quantum Materials Database"}, "ground_state": {"method": "r²SCAN", "program": "our DFT code", "energy_above_hull_meV_per_atom": 33, "magnetic_order": "none"}, "notes_on_the_results": {"notes": ["Aligned by the mean electrostatic potential, HSE06's valence-band top lies 0.66 eV below r²SCAN's, and its conduction-band bottom 0.04 eV above r²SCAN's, whose gap is 4.51 eV with the supercell's settings. Unless it is said below, a deep level stays put while those edges move, so its depth changes by that edge's shift.", "The level (+1/0) is shallow: no deeper state of its electron was found by a search that began in PBEsol, and a hydrogen-like model with a calculated band mass of 0.35 free-electron masses binds it by roughly 0.079 eV. No negative state was found to be stable in the gap (though −1 misses by only 0.04 eV).", "At a charge of +1, it has 4 N at 1.76 to 1.79 Å, where Al had 4 N at 1.86 to 1.91 Å.", "At a charge of −1 it or the atoms near it can rearrange, but the best such structure that was found misses being stable by 0.04 eV where it comes nearest: it has 3 N at 1.81 to 1.92 Å, where Al had 4 N at 1.86 to 1.91 Å (of which 1 N is now 2.97 Å away), and one N atom has moved 1.1 Å away from the defect's site.", "N₂ is taken as no richer than at 1000 K and 1 bar, and all else is at 0 K. With the Fermi level less than 2.94 eV above the valence-band top its energy is below zero, so it would form until it had pushed the Fermi level back.", "Only the nearest neighbours are listed, so longer bonds may be left out. HSE06 often makes so wide a gap too narrow, by a few tenths of an eV or, in the widest, by over 2 eV, so levels may lie further from one edge or both than is given, and one just inside the true gap may be missed. The edges' error also passes into the formation energies of charged states, and of those with a shallow or localised carrier.", "The remaining notes are on the crystal's structure and ground state.", "The crystal lies 33 meV per atom above another structure of this formula, a measured one (COD 9008860) in space group P6_3mc."], "on_the_method": {"known_error": "Twenty donors' levels were 0.15 eV from measured ones on average, but the seven deeper than 0.1 eV were 0.4 off and the worst 1.4; formation energies were 0.5 eV off for Schottky and Frenkel pairs, nearly all in halides, and a like calculation of neutral oxygen vacancies was 0.8 eV off."}}, "run_times": {"this_property": ["Our DFT code, r²SCAN single point (8 atoms, 90 k-points): 4 s on 4 vCPUs (AMD EPYC).", "Our DFT code, HSE06 single point with band energies (8 atoms, 54 k-points, bands at 1 k-point): 7 s on 16 vCPUs (AMD EPYC).", "Our DFT code, r²SCAN single point with band energies (8 atoms, 250 k-points, bands at 4 k-points): 5 s on 4 vCPUs (AMD EPYC).", "Our DFT code, r²SCAN DFPT Γ-point phonons, permittivity and Born charges with their ground state (8 atoms, 90 k-points, further k-points of its own for the field's response): 16 s on 4 vCPUs (AMD EPYC).", "pydefect, finite-size charge corrections, 11 runs: 2 to 3 s each on 4 vCPUs (AMD EPYC), summing to 24 s.", "Its runs, timed or not, include those on the perfect crystal, and any on an element, but not those behind its hull of competing phases."]}}